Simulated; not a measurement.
{"formula": "Sr2P6O17", "space_group": "P2_1", "property": "point defect", "of": {"defect": "Y on Sr's site", "site": ["Sr", "2a", 0.19, 0, 0.3784]}, "method": {"name": "r²SCAN supercell at one k-point, searched from several starting structures in PBEsol, corrected for its size, and set against HSE06's band edges", "program": "VASP 6.6.1, with our DFT code for the band edges and the permittivity, and pydefect 0.10.1 for the correction"}, "notes": ["This Y has its usual valence at a charge of +1, so at −1 the last electrons may be trapped on the host's atoms beside it. Only the nearest neighbours are listed, so longer bonds may be left out. Where Y has a partly filled d shell, its levels are less sure, since r²SCAN misplaces such a shell. HSE06 often makes so wide a gap too narrow, by a few tenths of an eV or, in the widest, by over 2 eV, so levels may lie further from one edge or both than is given, and one just inside the true gap may be missed. The edges' error also passes into the formation energies of charged states, and of those with a shallow or localised carrier.", "The remaining notes are on the crystal's structure and ground state.", "The gap in r²SCAN is typically 20 to 30% too narrow, by our tests."], "structure": {"cell": {"a": 7.189, "b": 13.318, "c": 7.204, "beta": 105.33}, "sites": [["Sr", "2a", 0.19, 0, 0.3784], ["Sr", "2a", 0.2155, 0.7143, 0.6716], ["P", "2a", 0.0134, 0.7799, 0.1016], ["P", "2a", 0.2425, 0.4595, 0.0228], ["P", "2a", 0.2592, 0.4911, 0.4466], ["P", "2a", 0.318, 0.2695, 0.4985], ["P", "2a", 0.3243, 0.9666, 0.8817], ["P", "2a", 0.34, 0.1811, 0.8839], ["O", "2a", 0.079, 0.8212, 0.3], ["O", "2a", 0.0946, 0.552, 0.4727], ["O", "2a", 0.1238, 0.1846, 0.8908], ["O", "2a", 0.1443, 0.5239, 0.8617], ["O", "2a", 0.1464, 0.7505, 0.9882], ["O", "2a", 0.1521, 0.3537, 0.031], ["O", "2a", 0.1693, 0.1924, 0.4134], ["O", "2a", 0.2064, 0.3754, 0.4618], ["O", "2a", 0.2269, 0.979, 0.0359], ["O", "2a", 0.2553, 0.5065, 0.2223], ["O", "2a", 0.2469, 0.9033, 0.7091], ["O", "2a", 0.3517, 0.076, 0.7856], ["O", "2a", 0.3634, 0.2614, 0.7338], ["O", "2a", 0.4564, 0.5155, 0.5623], ["O", "2a", 0.455, 0.435, 0.0198], ["O", "2a", 0.479, 0.1921, 0.0709], ["O", "2a", 0.4942, 0.7748, 0.5459]], "relaxed_in": "r²SCAN", "starting_structure": "a measured one from the Crystallography Open Database"}, "values": {"host_band_gap_eV": 7.49, "stable_charges": [1, -1], "transition_levels": [{"charges": "+1/-1", "above_valence_band_eV": 4.92, "below_conduction_band_eV": 2.57}], "formation_energy_with_fermi_level_at_valence_band_top_eV": {"+1": -2.62, "0": 3.06, "-1": 7.21}, "formation_energy_with_fermi_level_in_mid_gap_eV": 1.12, "growth_for_these_energies": {"favours_the_defect": "most", "chemical_potentials_from_elements_at_0_K_eV": {"Y": -8.57, "Sr": -6.52}, "in_equilibrium_with": ["elemental P", "solid SrP₂O₆ from the Materials Project", "solid YP₅O₁₄ from the Materials Project"]}}, "ground_state": {"method": "r²SCAN", "program": "our DFT code", "energy_above_hull_meV_per_atom": 0, "magnetic_order": "none"}, "notes_on_the_results": {"notes": ["Charges from +1 to −1 were calculated, in a supercell of 100 atoms whose images lie 8.7 Å apart. There, at one mean-value k-point, away from Γ, VASP relaxed 13 defect structures with PBEsol, and then, with r²SCAN, the best at each charge that the defect held. A relaxation stops, often at its first step in the second functional, once it is predicted to gain under 4 meV more in the first or 8 meV in the second, and that gain is counted. One that runs out of steps may have up to 50 meV left. The size correction (after Kumagai and Oba) uses a static permittivity of 5.6 to 7.1 by axis. Of two sites it is on the one that is lowest at a charge of +1, by 0.06 eV in PBEsol. Its other charges were started only there, and on another site its levels may differ.", "Aligned by the mean electrostatic potential, HSE06's valence-band top lies 0.85 eV below r²SCAN's, and its conduction-band bottom 0.37 eV above r²SCAN's, whose gap is 6.26 eV with the supercell's settings. Unless it is said below, a deep level stays put while those edges move, so its depth changes by that edge's shift.", "The level (+1/−1) takes more than one electron at once (negative U), and there the charge 0 lies 0.77 eV higher.", "At a charge of +1, it has 7 O at 2.25 to 2.50 Å, where Sr had 7 O at 2.47 to 2.64 Å. At a charge of −1, it has 7 O at 2.17 to 2.63 Å, where Sr had 7 O at 2.47 to 2.64 Å, and one O atom has moved 1.2 Å off its site.", "O₂ is taken as no richer than at 1000 K and 1 bar, and all else is at 0 K. With the Fermi level less than 2.62 eV above the valence-band top, or less than 0.27 eV below the conduction-band bottom, its energy is below zero, so it would form until it had pushed the Fermi level back."], "on_the_method": {"known_error": "Twenty donors' levels were 0.15 eV from measured ones on average, but the seven deeper than 0.1 eV were 0.4 off and the worst 1.4; formation energies were 0.5 eV off for Schottky and Frenkel pairs, nearly all in halides, and a like calculation of neutral oxygen vacancies was 0.8 eV off."}}, "run_times": {"this_property": ["Our DFT code, r²SCAN single point (50 atoms, 20 k-points): 15 s on 16 vCPUs (AMD EPYC).", "Our DFT code, HSE06 single point with band energies (50 atoms, 12 k-points, bands at 1 k-point): 4.1 min on 32 vCPUs (AMD EPYC).", "Our DFT code, r²SCAN single point with band energies (50 atoms, 32 k-points, bands at 4 k-points): 25 s on 16 vCPUs (AMD EPYC).", "Our DFT code, r²SCAN DFPT Γ-point phonons, permittivity and Born charges with their ground state (50 atoms, 20 k-points, further k-points of its own for the field's response): 7.2 min on 16 vCPUs (AMD EPYC).", "pydefect, finite-size charge corrections, 12 runs: 2 to 3 s each on 4 vCPUs (AMD EPYC), summing to 29 s.", "Its runs, timed or not, include those on the perfect crystal, and any on an element, but not those behind its hull of competing phases."]}}